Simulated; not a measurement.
{"formula": "Ag2(NO3)Cl", "space_group": "Pnma", "property": "band gap under pressure", "method": {"name": "r²SCAN, from cells of slightly less and more volume with the shape and atoms relaxed, at 0 K", "program": "dft", "known_error": "In our tests of r²SCAN on nine mostly stiff crystals without moments, the gap's dE/d ln V was on average 1.0 eV from the measured one and its dE/dP 7 meV per GPa, though a soft crystal's error per GPa can be many times that."}, "notes": ["The remaining notes are on the crystal's structure and ground state.", "r²SCAN puts Cu's and Ag's filled d levels too high, so such a compound's gap is typically 0.8 to 1.5 eV too narrow, and can close."], "caution": "Some of these results are doubtful; see the notes after them.", "values": {"gap_slope_with_pressure_meV_per_GPa": -69.4, "gap_slope_with_log_volume_eV": 2.69, "least_direct_gap_slope_with_log_volume_eV": null, "hydrostatic_bulk_modulus_GPa": 38.8}, "structure": {"cell": {"a": 6.508, "b": 5.068, "c": 12.649}, "sites": [["Ag", "4c", 0.1423, 0.25, 0.2495], ["Ag", "4c", 0.2429, 0.25, 0.969], ["N", "4c", 0.1476, 0.25, 0.6478], ["Cl", "4c", 0.3932, 0.25, 0.4113], ["O", "4c", 0.2968, 0.25, 0.7101], ["O", "8d", 0.0709, 0.036, 0.6165]], "relaxed_in": "r²SCAN", "starting_structure": "a measured one from the Crystallography Open Database"}, "ground_state": {"method": "r²SCAN", "program": "dft", "energy_above_hull_meV_per_atom": 1, "band_gap_eV": 2.11, "magnetic_order": "none"}, "notes_on_the_results": {"notes": ["With 2% less and more volume (steps of 0.02 in ln V), and the shape and atoms relaxed, the pressure changes by +0.82 and −0.73 GPa, which is a bulk modulus of 38.8 GPa. Each 1% of volume changes a by 0.39%, b by 0.18% and c by 0.43%.", "The r²SCAN gap changes by −54 meV when squeezed and by +53 meV when stretched, so dE/d ln V is 2.69 eV and dE/dP is −69.4 meV per GPa.", "The least direct gap changes by −13 meV when squeezed and by −2 meV when stretched. Those make no single slope. The squeezed side alone gives a dE/d ln V of 0.67 eV and the stretched side −0.09, and neither counts as a result.", "Its elastic constants didn't settle whether the structure is mechanically stable, and these results are for it with its symmetry kept."]}, "run_times": {"this_property": ["r²SCAN relaxation in a fixed cell, 8 runs (28 atoms, 108 k-points): from 13 s (4 steps) to 51 s (6 steps) on 16 vCPUs, summing to 3.9 min.", "r²SCAN single point with band energies, 3 runs (28 atoms, 24 k-points): from 5 s (bands at 29 k-points) to 19 s (bands at 33 k-points) on 16 vCPUs, summing to 38 s.", "Together these used 73 vCPU-minutes."]}}